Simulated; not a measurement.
{"formula": "Zr5Sb3P", "space_group": "P6_3/mcm", "property": "orbital make-up of the electronic states", "method": {"name": "r²SCAN, with Löwdin's projections of the states", "program": "our DFT code", "known_error": "In our tests on 61 crystals, our DFT code and VASP agreed within 0.05 eV on a centre and 1 point on a share nine times in ten, but another choice of orbitals often changes a share by 10 to 60% of itself, and typically moves a centre by 0.1 eV, or by 0.3 for an early metal's d and 0.7 for a metal's p."}, "notes": ["Our DFT code projects the states on free atoms' orbitals, made orthogonal by Löwdin's method, and our own script averages over energy, so counts and shares are approximate.", "A shell's centre is the mean energy of the middle 80% of its filled states, over all its element's atoms, and its marks are the means around their 10% and 90% points. Its count includes its share of the bonds, so a formally empty shell has one too.", "Energies are from the Fermi level, and states are counted down to −17 eV. A shell may have gaps between its marks, so its centre is a mean and needn't be a level. Weight in a distant band can pull a mark far out, and the centre too.", "Densities of states are of both spins, and are converged to about 5%, except beside narrow peaks and in dips. Those at the Fermi level are averaged over about 0.1 eV, so beside a steep edge they take in its tail.", "The rest of the states lies in shells that aren't named, such as most elements' outer s, or in no orbital, as between the atoms. Most metals' empty p shells aren't projected on, so their neighbours' counts and shares take in part of that weight.", "These states are calculated without spin–orbit coupling, which would split Sb 5p."], "structure": {"cell": {"a": 8.521, "c": 6.012}, "sites": [["Zr", "4d", "1/3", "2/3", 0], ["Zr", "6g", 0.2505, 0, 0.25], ["Sb", "6g", 0.6004, 0, 0.25], ["P", "2b", 0, 0, 0]], "relaxed_in": "r²SCAN", "starting_structure": "a calculated one from the Materials Project"}, "values": {"filled_shells": {"Zr 4d": {"electrons_per_atom": 3.3, "centre_eV": -2.56, "lower_mark_eV": -6.9, "upper_mark_eV": -0.5}, "Sb 5s": {"electrons_per_atom": 1.5, "centre_eV": -10.58, "lower_mark_eV": -11.4, "upper_mark_eV": -8.3}, "Sb 5p": {"electrons_per_atom": 3.5, "centre_eV": -4.0, "lower_mark_eV": -5.8, "upper_mark_eV": -2.3}, "P 3p": {"electrons_per_atom": 3.7, "centre_eV": -4.28, "lower_mark_eV": -6.1, "upper_mark_eV": -1.8}}, "states_at_the_fermi_level_per_eV_per_atom": 0.66, "mean_states_per_eV_per_atom_in_ranges_from_the_fermi_level": {"−1.5 to 0 eV": 0.55, "−0.3 to 0 eV": 0.54, "0 to 0.3 eV": 0.64, "0 to 1.5 eV": 0.72}, "shares_at_the_fermi_level_percent": {"Zr 4d": 79, "Sb 5p": 7, "P 3p": 4, "Sb 5s": 1, "the rest": 8}, "states_at_the_fermi_level_per_eV_per_atom_of_its_element": {"Zr 4d": 0.94, "Sb 5s": 0.025, "Sb 5p": 0.15, "P 3p": 0.24}}, "ground_state": {"method": "r²SCAN", "program": "our DFT code", "energy_above_hull_meV_per_atom": 19, "magnetic_order": "none"}, "notes_on_the_results": {"notes": ["Within 1.5 eV of the Fermi level the density of states, per eV and atom and averaged over about 0.1 eV, is highest (1.04) at +1.30 eV. Within 1.5 eV of the Fermi level it is lowest (0.29) at −0.60 eV."]}, "run_times": {"this_property": ["Our DFT code, r²SCAN single point with density of states (18 atoms, 150 k-points, 891-point k-mesh for the density of states): 35 s on 16 vCPUs (AMD EPYC)."]}}